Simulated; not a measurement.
{"formula": "Cu2BeSiSe4", "space_group": "I-42m", "property": "point defect", "of": {"defect": "interstitial H"}, "method": {"name": "r²SCAN supercell at one k-point, searched from several starting structures in PBEsol, corrected for its size, and set against HSE06's band edges", "program": "VASP 6.6.1, with our DFT code for the band edges and the permittivity, and pydefect 0.10.1 for the correction", "known_error": "Hydrogen's levels were 0.07 eV from measured ones on average in eight semiconductors; formation energies were 0.5 eV off for Schottky and Frenkel pairs, nearly all in halides, and a like calculation of neutral oxygen vacancies was 0.8 eV off."}, "notes": ["Charges from +1 to −1 were calculated, in a supercell of 48 atoms whose images lie 10.1 Å apart. There, at one mean-value k-point, away from Γ, VASP relaxed eleven defect structures with PBEsol, and then, with r²SCAN, the best at each charge that the defect held. A relaxation stops, often at its first step in the second functional, once it is predicted to gain under 4 meV more in the first or 8 meV in the second, and that gain is counted. One that runs out of steps may have up to 50 meV left. The size correction (after Kumagai and Oba) uses a static permittivity of 9.5 to 10.0 by axis.", "H₂ is taken as no richer than at 1000 K and 1 bar, and all else is at 0 K.", "Only its likeliest places were calculated, so a lower one may have been missed. Only the nearest neighbours are listed, so longer bonds may be left out.", "The remaining notes are on the crystal's structure and ground state.", "Another structure of this formula, one from our own calculations in space group I-4, lies 34 meV per atom below the crystal.", "r²SCAN puts Cu's and Ag's filled d levels too high, so such a compound's gap is typically 0.6 to 1.1 eV too narrow, and can close."], "values": {"host_band_gap_eV": 1.7, "stable_charges": [1, -1], "transition_levels": [{"charges": "+1/-1", "above_valence_band_eV": 0.54, "below_conduction_band_eV": 1.16}], "formation_energy_with_fermi_level_at_valence_band_top_eV": {"+1": 1.38, "-1": 2.47}, "formation_energy_with_fermi_level_in_mid_gap_eV": 1.62, "growth_for_these_energies": {"favours_the_defect": "most", "chemical_potentials_from_elements_at_0_K_eV": {"H": -0.71}, "in_equilibrium_with": ["H₂ gas at 1000 K and 1 bar"]}}, "structure": {"cell": {"a": 5.312, "c": 11.176}, "sites": [["Cu", "4d", 0, 0.5, 0.25], ["Be", "2a", 0, 0, 0], ["Si", "2b", 0, 0, 0.5], ["Se", "8i", 0.247, 0.247, 0.1187]], "relaxed_in": "r²SCAN", "starting_structure": "a calculated one, made by putting other elements into a structure from the Materials Project or the Crystallography Open Database and relaxing it with the learned potential PET-OMat"}, "ground_state": {"method": "r²SCAN", "program": "our DFT code", "energy_above_hull_meV_per_atom": 37, "magnetic_order": "none"}, "notes_on_the_results": {"notes": ["Aligned by the mean electrostatic potential, HSE06's valence-band top lies 0.59 eV below r²SCAN's, and its conduction-band bottom 0.11 eV above r²SCAN's, whose gap is 1.00 eV with the supercell's settings. Unless it is said below, a deep level stays put while those edges move, so its depth changes by that edge's shift.", "The level (+1/−1) takes more than one electron at once (negative U), and there the charge 0 lies 0.46 eV higher by a hydrogen-like estimate.", "At a charge of +1, it has 1 Se at 1.55 Å and 1 Cu at 1.82 Å, and one Cu atom has moved 0.7 Å away from it. At a charge of −1, it has 1 Si at 1.51 Å."]}, "run_times": {"this_property": ["Our DFT code, r²SCAN single point (8 atoms, 75 k-points): 9 s on 4 vCPUs (AMD EPYC).", "Our DFT code, HSE06 single point with band energies (8 atoms, 5×5×5 k-mesh, bands at 5 k-points): 1.8 min on 16 vCPUs (AMD EPYC).", "Our DFT code, r²SCAN single point with band energies (8 atoms, 147 k-points, bands at 4 k-points): 9 s on 4 vCPUs (AMD EPYC).", "Our DFT code, r²SCAN DFPT Γ-point phonons, permittivity and Born charges with their ground state (8 atoms, 147 k-points, 9×9×9 k-mesh for the density and further k-points of its own for the field's response): 55 s on 16 vCPUs (AMD EPYC).", "pydefect, finite-size charge corrections, 11 runs: 2 s each on 4 vCPUs, summing to 22 s.", "Its runs, timed or not, include those on the perfect crystal, and any on an element, but not those behind its hull of competing phases."]}}